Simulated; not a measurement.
{"formula": "Al2SiSe", "space_group": "I-42d", "property": "effective masses", "method": {"name": "r²SCAN without spin–orbit coupling or phonons, as the bare bands' conductivity masses, averaged over each edge's carriers at 300 K", "program": "The DFT code and BoltzTraP2 26.3.1", "known_error": "In our tests against HSE06 with spin–orbit coupling, r²SCAN's mean masses were 8% off for the electrons of 12 semiconductors and 13% off for the holes of nine, which were mostly too light."}, "notes": ["A carrier's mass is the harmonic mean over directions.", "The distance to the next band is the least at one k-point, among the states within 0.1 eV of the edge.", "Coordinates of k are in the reciprocal axes of the conventional cell.", "The remaining notes are on the crystal's structure and ground state.", "The gap in r²SCAN is typically 20 to 30% too narrow, by our tests."], "values": {"electron_mass_mₑ": 0.43, "electron_masses_by_direction_mₑ": {"in the ab plane": 0.46, "along c": 0.39}, "electron_density_of_states_mass_mₑ": 0.63, "effective_density_of_conduction_states_at_300_K_per_cm3": 1.3e+19, "conduction_bottom_at": "near k = (0, 0, 0.93)", "distance_to_the_next_conduction_band_eV": 0.0, "hole_mass_mₑ": 0.59, "hole_masses_by_direction_mₑ": {"in the ab plane": 0.52, "along c": 0.8}, "hole_density_of_states_mass_mₑ": 2.3, "effective_density_of_valence_states_at_300_K_per_cm3": 8.6e+19, "valence_top_at": "near k = (0.29, 0.29, 0)", "distance_to_the_next_valence_band_eV": 0.0}, "structure": {"cell": {"a": 5.702, "c": 11.528}, "sites": [["Al", "8d", 0.2298, 0.25, 0.125], ["Si", "4a", 0, 0, 0], ["Se", "4b", 0, 0, 0.5]], "relaxed_in": "r²SCAN", "starting_structure": "a calculated one from the Alexandria database"}, "ground_state": {"method": "r²SCAN", "program": "dft", "energy_above_hull_meV_per_atom": 71, "magnetic_order": "none"}, "run_times": {"this_property": ["r²SCAN single point with band energies, 2 runs (8 atoms, 75 k-points): 4 s (bands at 1 k-point) and 7 s (bands at 38 k-points) on 4 vCPUs (AMD EPYC).", "r²SCAN single point with band energies, 5 runs (8 atoms, 75 k-points): from 6 s to 9 s (both of those: bands at 320 k-points) on 16 vCPUs (AMD EPYC), summing to 37 s.", "BoltzTraP2, band interpolation and Boltzmann transport (8 atoms, 5 bands, 708 irreducible k-points): 19 s on 4 vCPUs (AMD EPYC).", "Together these used 12 vCPU-minutes."]}}